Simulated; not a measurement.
{"property": "core-level binding energies and their shifts (XPS)", "surface": "bare rutile TiO₂(110)", "species": "What this step leaves on the surface.", "step": "Dissociative adsorption, on bare rutile TiO₂(110): TiCl₄ dissociates at its bond to Cl", "equation": "TiCl₄ → TiCl₃* + Cl*", "notation": "A star marks what is bound to the surface.", "molecules": ["TiCl₄, titanium tetrachloride"], "structure_from": "r²SCAN+rVV10 in our DFT code relaxed it, after a search with a learned potential. In that functional the step's energy is -2.67 eV, where a negative one is downhill. That doesn't show that the step occurs, and the product may have lower forms.", "series": ["Core levels after a step on several surfaces: TiCl₄ dissociates at its bond to Cl, changing the surface", "Core levels after a step on bare rutile TiO₂(110): MCl₄ dissociates at its bond to Cl, changing the central atom M", "Core levels after a step on bare rutile TiO₂(110): TiL₄ dissociates at its bond to L, changing the ligand L"], "slab": "The slab was cut from the bulk crystal, with 3 trilayers, of which the lowest is held. Its back has split water, which stands in for the crystal below. Here its cell has 78 O, 37 Ti, 12 H and 4 Cl in all, on 1.15 nm², which makes 0.87 of the added species per nm². Binding on this face swings with the number of layers. On the bare slab, split water is bound about 0.1 eV (8%) more strongly than the mean for six and seven layers, and NH₃ within 2% of it. The slab's highest filled level lies in its lower half, about 0.3 eV inside the upper half's gap.", "definition": "A binding energy is the energy that takes one electron out of that atom's core shell, with the other electrons relaxed and the nuclei held, as in the main line of an X-ray photoelectron spectrum (XPS). It counts from the clean face's vacuum level, with the substrate's own lines held where they are on the clean face, as spectra are aligned in practice. A measured spectrum counts from the sample's Fermi level, and so lies several eV lower, so it's the distances between the lines here, the substrate's included, that compare with one. A shift is this line less the other, so that a positive one is a higher binding energy. Its initial-state part is the change in the depth of the shell's Kohn–Sham level without a hole, and its final-state part is the rest, which is negative where the hole is better screened. Satellites, multiplets and vibrations are left out.", "method": "Plane-wave PAW DFT in VASP 6.6.1, in r²SCAN, HSE06 and PBEsol, all on that one structure, with a cutoff of 450 eV, real-space projectors, Gaussian smearing of 0.05 eV, a shifted 2×2 mesh, and the Coulomb kernel cut off across the vacuum. The PAW files are O, Ti_sv, H and Cl_GW. Each energy is the difference of two self-consistent total energies, with and without the hole (ΔSCF). The hole is spherical and has no spin, and the rest of the core is frozen. The runs have no spin. The electron leaves the slab. Our own classical correction turns the thin slab, with a hole in every cell, into a thick solid with one hole. It treats the hole as a charge in a layered dielectric (after Komsa and Pasquarello, Phys. Rev. Lett. 110, 095505, 2013), whose permittivity is the slab's own answer to a field in r²SCAN. With a hole the bands' fillings are held, with few or no empty bands, so VASP's warnings of too few bands and of their order are expected. The energy is minimised until a step gains under 3 meV, or for at most 16 steps (twice, if those still gain over 30), in PBEsol from the ground state's orbitals, and then in each other functional from the last one's. That aims at the state which grows out of the ground state, though where the hole pulls an empty level down, electrons can drift into it. HSE06 took one point of that mesh, plus r²SCAN's change from there to the whole mesh. Charges are Bader's, from critic2, and count the hole's own. They're only a rough guide to a shift, since a hole makes its atom's basin swell, and the border between two atoms of one element moves easily. So a species' gain of Bader electrons overstates what the hole draws from the slab, most of all where its atom is bonded to the surface. A bond here is a distance within about 0.4 Å of the sum of two covalent radii.", "scale": "The calculation gives only differences, so each functional is made to match one measured line of each element, which no shift depends on: Ti 2p3/2 at 453.8 eV from the Fermi level in titanium (as given by the X-Ray Data Booklet), with HSE06 made to match r²SCAN on TiCl4 gas instead; Cl 2p3/2 at 207.39 eV in HCl gas (as given by Beach, 1985); O 1s at 539.9 eV in H2O gas (as given by Ozaki et al., 2016). ", "known_errors": "Our lab check was on OH, water and small molecules on oxides, half of them on TiO₂. r²SCAN missed 14 measured shifts between two lines of one element in one sample by 0.30 eV on average, or 11% of their mean size (HSE06 by 0.31 eV and PBEsol by 0.29 eV), and by 1.1 at most, and had the right sign in 14 of the 14 of 0.2 eV or more. It missed 4 distances between lines of unlike elements by 0.34 eV on average, or 0.16% (HSE06 by 0.26 eV and PBEsol by 0.53 eV), and by 0.5 at most. That met our own marks. It had no case like this one, with such a species on this sort of substrate, so these values' errors may be larger. A transition metal's own line in a compound is less sure: r²SCAN missed 6 measured shifts of Ti, Cr, Fe and Co between gases by 0.45 eV on average, or 18% (HSE06 by 0.30 eV). The scale of Ti is set in a metallic crystal, and carries over to other materials less well. On such scales r²SCAN's binding energies of gases were off from measurements by -0.1 to +0.1 eV for Sn, -1.2 to -0.3 eV for Ti, -1.1 to -0.3 eV for Cr, +0.3 to +0.4 eV for Fe and +0.2 to +0.9 eV for Co (at most 0.3%), and no other element was tested. A distance between such a line and another element's has that error too, and shifts between like compounds should be surer. On the molecules by which we chose the PAW files, r²SCAN's shifts differed on average from those of all-electron PySCF, whose whole core relaxes, by 0.09 eV for Ti (3%; 3 molecules; 0.10 eV in the final-state part alone), 0.09 eV for Cl (3%; 7 molecules; 0.03 eV in the final-state part alone) and 0.03 eV for O (2%; 8 molecules; 0.05 eV in the final-state part alone). In tests on a few insulators and semiconductors, a line moved by 0.03 eV on average and 0.16 at most with the holes twice as far apart, at the same coverage (21 holes, in PBEsol); by 0.03 eV on average and 0.10 at most with a thicker slab (9 holes, in PBEsol); by 0.01 eV on average and 0.08 at most with a finer k-mesh (15 holes, in PBEsol); by 0.03 eV on average and 0.13 at most with a cutoff of 600 eV and exact projectors (9 holes, in r²SCAN). Between our thin slabs of one compound, the distance of the substrate's own lines from each other varies by up to about 0.4 eV (0.7 in SrTiO₃). No shift of a surface species from a free molecule was checked against measurements, and such a one also has the error of the face's vacuum level. The lines are for this coverage, and include the field of the species in the other cells. In three PBEsol tests outside metals, a quarter of the coverage moved a line by 0.14 to 0.37 eV, or 14 to 27% of the species' change to the vacuum level. A line also depends on its structure: bonds 0.02 Å shorter moved one molecule's Hf 4f by 0.22 eV.", "substrate": {"about": "Its own lines are of a hole on one atom near the clean slab's middle, which is only 4 Å under its outermost atoms, moved by their initial-state shifts to the mean of that element's atoms there.", "binding_energy_eV": {"Ti 2p3/2": {"r²SCAN": 463.75, "HSE06": 464.07, "PBEsol": 463.3}, "O 1s": {"r²SCAN": 536.06, "HSE06": 536.14, "PBEsol": 536.12}}, "standard_deviation_of_those_atoms'_levels_in_r²SCAN_eV": {"Ti": 0.2, "O": 0.26}, "electronic_permittivity_in_the_slab's_middle_in_r²SCAN": 6.2, "change_of_the_vacuum_level_from_the_clean_face's_in_r²SCAN_eV": 0.44}, "lines": [{"line": "Ti 2p3/2", "atom": "Ti1", "which_is": "Ti in Cl3Ti, bonded to 3 Cl, and to 3 O of the surface", "atoms_like_it_with_itself": 1, "bond_lengths_ang": {"Cl": [2.18, 2.43, 2.45], "surface O": [1.88, 1.89, 2.24]}, "height_over_the_clean_face's_outermost_heavy_atom_ang": 0.9, "binding_energy_eV": {"r²SCAN": 463.57, "HSE06": 463.78, "PBEsol": 463.11}, "shifts": [{"from": "the substrate's own line", "eV": {"r²SCAN": -0.17, "HSE06": -0.29, "PBEsol": -0.19}, "initial-state_part_in_r²SCAN_eV": -0.15, "final-state_part_in_r²SCAN_eV": -0.02}, {"from": "free TiCl4's Ti bonded to 4 Cl", "eV": {"r²SCAN": -1.39, "HSE06": -1.17, "PBEsol": -1.44}, "initial-state_part_in_r²SCAN_eV": 0.22, "final-state_part_in_r²SCAN_eV": -1.61}], "in_r²SCAN": {"bader_charge_without_and_with_the_hole_e": [2.16, 1.92], "species'_gain_of_bader_electrons_with_the_hole": 0.65, "correction_for_the_hole's_images_already_included_eV": 2.85}}, {"line": "Cl 2p3/2", "atom": "Cl2", "which_is": "Cl in Cl3Ti, bonded to Ti, and to Ti of the surface", "atoms_like_it_with_itself": 2, "bond_lengths_ang": {"Ti": [2.43], "surface Ti": [2.52]}, "height_over_the_clean_face's_outermost_heavy_atom_ang": 1.2, "binding_energy_eV": {"r²SCAN": 204.07, "HSE06": 204.19, "PBEsol": 204.04}, "shifts": [{"from": "free TiCl4's Cl bonded to Ti", "eV": {"r²SCAN": -1.96, "HSE06": -1.88, "PBEsol": -1.99}, "initial-state_part_in_r²SCAN_eV": -0.51, "final-state_part_in_r²SCAN_eV": -1.45}], "in_r²SCAN": {"bader_charge_without_and_with_the_hole_e": [-0.61, 0.04], "species'_gain_of_bader_electrons_with_the_hole": 0.27, "correction_for_the_hole's_images_already_included_eV": 2.85}}, {"line": "Cl 2p3/2", "atom": "Cl3", "which_is": "Cl, bonded to Ti of the surface", "atoms_like_it_with_itself": 1, "bond_lengths_ang": {"surface Ti": [2.21]}, "height_over_the_clean_face's_outermost_heavy_atom_ang": 1.3, "binding_energy_eV": {"r²SCAN": 203.93, "HSE06": 204.02, "PBEsol": 203.92}, "shifts": [{"from": "free TiCl4's Cl bonded to Ti", "eV": {"r²SCAN": -2.09, "HSE06": -2.04, "PBEsol": -2.11}, "initial-state_part_in_r²SCAN_eV": -0.58, "final-state_part_in_r²SCAN_eV": -1.51}], "in_r²SCAN": {"bader_charge_without_and_with_the_hole_e": [-0.5, 0.11], "species'_gain_of_bader_electrons_with_the_hole": 0.32, "correction_for_the_hole's_images_already_included_eV": 2.82}}, {"line": "Cl 2p3/2", "atom": "Cl4", "which_is": "Cl in Cl3Ti, bonded to Ti", "atoms_like_it_with_itself": 1, "bond_lengths_ang": {"Ti": [2.18]}, "height_over_the_clean_face's_outermost_heavy_atom_ang": 2.9, "binding_energy_eV": {"r²SCAN": 204.14, "HSE06": 204.24, "PBEsol": 204.13}, "shifts": [{"from": "free TiCl4's Cl bonded to Ti", "eV": {"r²SCAN": -1.89, "HSE06": -1.82, "PBEsol": -1.9}, "initial-state_part_in_r²SCAN_eV": -0.46, "final-state_part_in_r²SCAN_eV": -1.43}], "in_r²SCAN": {"bader_charge_without_and_with_the_hole_e": [-0.48, 0.13], "species'_gain_of_bader_electrons_with_the_hole": 0.36, "correction_for_the_hole's_images_already_included_eV": 3.08}}, {"line": "Ti 2p3/2", "atom": "Ti5", "which_is": "surface Ti bonded to 5 O, and to Cl of the species", "atoms_like_it_with_itself": 3, "bond_lengths_ang": {"O": [1.88, 1.93, 1.95, 1.95, 1.98], "species Cl": [2.52]}, "height_over_the_clean_face's_outermost_heavy_atom_ang": -1.3, "doubt": "Its energy was slow to settle, probably as electrons drifted into a level that the hole pulls down. So every functional's value may include some or all of that transfer, and a measured line may be split, or lie higher. ", "binding_energy_eV": {"r²SCAN": 463.88, "HSE06": 464.24, "PBEsol": 463.4}, "shifts": [{"from": "the substrate's own line", "eV": {"r²SCAN": 0.14, "HSE06": 0.17, "PBEsol": 0.1}, "initial-state_part_in_r²SCAN_eV": 0.2, "final-state_part_in_r²SCAN_eV": -0.06}], "in_r²SCAN": {"bader_charge_without_and_with_the_hole_e": [2.3, 2.08], "range_of_the_like_atoms'_initial-state_shifts_from_this_one_eV": [-0.07, 0.04], "correction_for_the_hole's_images_already_included_eV": 2.62}}, {"line": "O 1s", "atom": "O6", "which_is": "surface O bonded to 3 Ti, and to Ti of the species", "atoms_like_it_with_itself": 1, "bond_lengths_ang": {"Ti": [1.97, 1.98, 2.17], "species Ti": [2.24]}, "height_over_the_clean_face's_outermost_heavy_atom_ang": -1.2, "binding_energy_eV": {"r²SCAN": 536.15, "HSE06": 536.28, "PBEsol": 536.19}, "shifts": [{"from": "the substrate's own line", "eV": {"r²SCAN": 0.09, "HSE06": 0.14, "PBEsol": 0.07}, "initial-state_part_in_r²SCAN_eV": 0.02, "final-state_part_in_r²SCAN_eV": 0.07}], "in_r²SCAN": {"bader_charge_without_and_with_the_hole_e": [-1.23, -0.81], "correction_for_the_hole's_images_already_included_eV": 2.66}}, {"line": "O 1s", "atom": "O7", "which_is": "surface O bonded to 2 Ti, and to Ti of the species", "atoms_like_it_with_itself": 2, "bond_lengths_ang": {"Ti": [1.99, 2.04], "species Ti": [1.89]}, "height_over_the_clean_face's_outermost_heavy_atom_ang": 0.0, "binding_energy_eV": {"r²SCAN": 535.94, "HSE06": 536.04, "PBEsol": 536.01}, "shifts": [{"from": "the substrate's own line", "eV": {"r²SCAN": -0.12, "HSE06": -0.1, "PBEsol": -0.11}, "initial-state_part_in_r²SCAN_eV": -0.14, "final-state_part_in_r²SCAN_eV": 0.02}], "in_r²SCAN": {"bader_charge_without_and_with_the_hole_e": [-1.14, -0.76], "correction_for_the_hole's_images_already_included_eV": 2.72}}], "agreement_of_the_functionals": {"shifts_whose_sign_they_agree_on": 7, "shifts_whose_sign_they_disagree_on": 0, "other_shifts_within_0.1_eV_of_zero_in_one_or_more": 1, "their_mean_span": "0.10 eV, or 10% of the shifts' mean size"}, "clean_face's_top_atoms'_binding_energies_in_r²SCAN_eV": ["O bonded to 2 Ti, 0.0 Å deep: 535.33", "Ti bonded to 6 O, 1.1 Å deep: 463.20", "O bonded to 3 Ti, 1.1 Å deep: 536.12", "Ti bonded to 5 O, 1.4 Å deep: 463.79", "O bonded to 3 Ti, 2.6 Å deep: 535.43"], "structure": {"about": "In Å, with z along the outward normal. The atoms with lines are numbered, and the rest of the species and the slab's nearest atoms follow.", "cell_ang": [[10.972, 0.0, 0.0], [3.312, 10.46, 0.0], [0.0, 0.0, 23.0]], "atoms": ["Ti1 0.00 0.00 0.00", "Cl2 2.35 -0.54 0.29", "Cl3 -3.70 2.64 0.39", "Cl4 -0.48 0.62 2.03", "Ti5 2.47 -0.82 -2.21", "O6 0.50 -0.69 -2.07", "O7 -1.65 0.01 -0.92", "Cl -0.21 -2.42 0.29", "O 2.44 -0.83 -4.09", "O 0.48 1.57 -0.91", "O 4.39 -0.95 -2.04", "O 2.94 1.07 -2.14", "O 1.97 -2.71 -2.08", "Ti 0.06 -2.61 -2.18", "Ti -3.07 -0.90 -1.97", "Ti -0.76 1.03 -2.45", "Ti -3.81 2.66 -1.82", "O -1.90 0.02 -3.49", "O -1.91 -2.49 -2.14", "O -1.84 2.53 -2.12", "O 0.05 -2.58 -4.09", "O 0.55 1.81 -3.48", "O -4.20 0.77 -2.03", "Ti 4.85 0.89 -2.37", "O -4.21 -1.71 -0.88", "O -3.29 4.53 -2.04", "O -0.43 -4.48 -2.04", "O -5.71 2.75 -2.03", "O 0.09 -0.13 -5.42", "O 4.38 -3.45 -3.43", "O 4.34 -3.44 -0.89", "Ti 1.26 -1.70 -5.37"]}, "run_times": ["the ground state of a slab in VASP, in PBEsol and then r²SCAN, with its answer to a field (131 atoms): 1,295 s on 16 vCPUs (AMD EPYC).", "the ground state of a slab in VASP, in PBEsol and then r²SCAN and then HSE06 (131 atoms): 3,993 s on 16 vCPUs (AMD EPYC).", "a core hole of a slab in VASP, in PBEsol and then r²SCAN, 7 runs (131 atoms): 682 to 892 s each on 16 vCPUs (AMD EPYC, Intel Xeon).", "a core hole of a slab in VASP, in PBEsol and then r²SCAN and then HSE06, 7 runs (131 atoms): 2,233 to 3,067 s each on 16 vCPUs (AMD EPYC, Intel Xeon)."]}